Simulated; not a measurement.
{"material": "amorphous Si₂₃As₁₀Te₆₇", "family": "selector and phase-change alloys", "design": {"base": "Te", "second": "Si", "second_percent": 23, "third": "As", "third_percent": 10, "fourth": null, "fourth_percent": 0}, "nominal_atomic_percent": {"As": 10.0, "Si": 23.0, "Te": 67.0}, "method": "A learned potential (a NEP) cooled 6 melts of about 100 atoms (starting temperature 1200 K) at 0.7 K/ps, under 0.3 GPa, and another, PET-MAD, annealed them. r²SCAN+rVV10 then relaxed each glass's atoms and volume at 0 K. The melts were cooled under a load, which was chosen to bring six trial glasses near their measured densities. So fast a quench leaves more disorder than a real glass has, and the composition may really crystallise or unmix. VASP then calculated the cells in r²SCAN+rVV10 at one k-point, without spin. A cell counts as relaxed if no force is over 0.15 eV/Å. A learned potential proposes how the ions follow a strain or a field, and directions in which it slides are pinned. That can leave one cell's modulus a fifth too high. The moduli are Voigt's averages, an upper bound. Neighbours are counted within 0.4 Å of the sum of their covalent radii but not across four-membered rings, and their means are over the atoms. The mean bond length averages each kind of bond's median. The formation energy is from the elements' crystals and molecules, whose runs had their own cutoff and k-meshes, with no correction. The electrons' responses are plain r²SCAN's. The spectrum is of independent electrons on a finer mesh, with the empty bands raised by HSE06's shift. Tauc's line is fitted where α is 100,000 to 400,000 per cm. The index is at 1550 nm, from that spectrum alone. The index leaves out the defects' absorption, below the Tauc gap or under 0.25 eV in r²SCAN. A nearly gapless cell's index can be a fifth from the others'.", "check_against_measurements": {"summary": "Against measurements on chalcogenide films and glasses, this method's mean error, and its root-mean-square error in a change, were: density 3% low and 4% (32 cases, and 1 with no value); Young's modulus 14% low and 20% (32 cases); index 7% high and 11% (18 cases); dielectric constant κ 4% high and 24% (8 cases, and 2 with no value); Tauc gap 22% low and 29% (27 cases). Over amorphous materials of all sorts, they were 1% high and 2% for 50 bond lengths, and 1% high and 13% for 53 coordination numbers. Between like materials the Tauc gap did no better than predicting no change. There were too few cases to judge dielectric constant κ. No formation energy or thermal conductivity was compared.", "properties": {"density": {"bar": "met", "least_change_taken_as_resolved": "10%"}, "Young's modulus": {"bar": "missed, with an error in a change of 20%, against a bar of 13% and 44% for predicting no change", "least_change_taken_as_resolved": "22%"}, "refractive index": {"bar": "missed, with an error in a change of 11%, against a bar of 3.5% and 22% for predicting no change", "least_change_taken_as_resolved": "13%"}, "mean bond length": {"bar": "missed, with an error in a change of 2.7% among films, against a bar of 2% and 22% for predicting no change", "least_change_taken_as_resolved": "4%"}, "mean coordination number": {"bar": "missed, with an error in a change of 13% (15% among films), against a bar of 10% and 69% for predicting no change", "least_change_taken_as_resolved": "17%"}}, "failed": {"Tauc gap, between like materials": "an error in a change of 29%, against a bar of 9% and 24% for predicting no change"}}, "remarks": ["Tauc's line is fitted to the cells' mean r²SCAN spectrum of independent electrons, raised by that much, where α is 100,000 to 400,000 cm⁻¹."], "density_g_per_cm3": {"mean": 4.709, "standard_error": 0.031, "cells": 6}, "youngs_modulus_gpa": {"mean": 17.408, "standard_error": 0.526, "cells": 6}, "refractive_index": {"mean": 3.393, "standard_error": 0.031, "cells": 4}, "tauc_gap_ev": {"mean": 0.944, "standard_error": 0.068, "cells": 4}, "mean_coordination": {"mean": 2.597, "standard_error": 0.016, "cells": 6}, "mean_bond_length_angstrom": {"mean": 2.58, "standard_error": 0.003, "cells": 6}, "formation_energy_ev_per_atom": {"mean": 0.041, "standard_error": 0.003, "cells": 6}, "reuss_lower_bound_on_youngs_modulus_gpa": 15.275, "neighbours": {"As": {"As": {"number": 0.267, "median_distance_angstrom": 2.502}, "Si": {"number": 1.117, "median_distance_angstrom": 2.403}, "Te": {"number": 1.633, "median_distance_angstrom": 2.643}}, "Si": {"As": {"number": 0.486, "median_distance_angstrom": 2.403}, "Si": {"number": 0.188, "median_distance_angstrom": 2.331}, "Te": {"number": 3.319, "median_distance_angstrom": 2.534}}, "Te": {"As": {"number": 0.244, "median_distance_angstrom": 2.643}, "Si": {"number": 1.139, "median_distance_angstrom": 2.534}, "Te": {"number": 0.672, "median_distance_angstrom": 2.807}}}, "spectrum": {"note": "Near and below the gap it includes the defect states that so fast a quench leaves.", "photon_energy_ev": [0.4, 0.9, 1.4, 1.9, 2.4, 2.9, 3.4, 3.9], "epsilon_2": [8.048, 2.004, 3.061, 6.491, 9.358, 10.324, 9.803, 9.182]}, "notes_on_the_results": {"remarks": ["Cell 2 gave no response to a field. Its gap in r²SCAN is under 0.25 eV, which is too narrow for a finite field.", "Cell 3 gave no response to a field. Its gap in r²SCAN is under 0.25 eV, which is too narrow for a finite field.", "Cell 4 gave no response to a field. Its gap in r²SCAN is under 0.25 eV, which is too narrow for a finite field.", "HSE06's highest filled and lowest empty levels at Γ, which may be a defect's, lie 0.62, 0.31, 0.18, 0.31 eV apart in the cells. It puts the six levels on each side of the gap 0.34 eV further apart, on average, than r²SCAN does.", "The cells' own indices are 3.393, 3.437, 3.304, 3.438, and those cells' mean density is 4.710 g/cm³."]}, "run_times": ["melt and quench on a learned NEP in LAMMPS, and an anneal on PET-MAD-S 1.6, 6 runs (100 atoms): 1,146 to 1,201 s each on 4 vCPUs (AMD EPYC).", "r²SCAN+rVV10 relaxation in VASP, 6 runs (100 atoms): 626 to 2,996 s each on 16 vCPUs (AMD EPYC, Intel Xeon).", "r²SCAN response to a field in VASP (100 atoms): 3,762 s on 16 vCPUs (AMD EPYC).", "r²SCAN+rVV10 force constants in VASP (100 atoms): 746 s on 16 vCPUs (AMD EPYC).", "r²SCAN+rVV10 elastic constants in VASP, 6 runs (100 atoms): 832 to 1,535 s each on 16 vCPUs (AMD EPYC, Intel Xeon).", "HSE06 levels in VASP, 4 runs (100 atoms): 236 to 1,531 s each on 16 vCPUs (AMD EPYC).", "r²SCAN optical spectrum in VASP, 4 runs (100 atoms): 594 to 1,474 s each on 16 vCPUs (AMD EPYC).", "r²SCAN response to a field in VASP, with no result, 3 runs: 86 to 199 s each on 16 vCPUs (AMD EPYC, Intel Xeon)."]}